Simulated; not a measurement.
{"series": "Permittivity and gap: rutile TiO₂, as a (001) film strained towards the lattice of MoO₂", "what_changes": "the share of the misfit", "about": "These values are gathered from the members' own records, and the series may have further members that aren't given here. A pair of members is compared in the methods that have both. The methods disagree on it if two put it in opposite orders, each by more than any stated margin, and it's otherwise too close to tell if one is within that margin. Signs are counted likewise. A percentage is null where the mean size is within the margin. Agreement between methods doesn't show that they're right.", "quantities": [{"quantity": "1000 over the static permittivity normal to the film", "methods_and_checks": ["DFT in VASP at 0 K, in small ordered cells, from structures that the learned potential PET-MAD proposed. Each functional has its own relaxations. A ferroelectric cell's permittivity is that of one frozen domain. So a dopant or strain that makes it more polar can lower it here, and yet raise it at room temperature, by bringing the Curie point nearer. No such permittivity has a check against measurements. Of the checks against measurements that bear on such cells, r²SCAN+rVV10 passed 1 and missed 3, as the members' records say. Undoped rutile TiO₂ is much too soft here. Its permittivity in r²SCAN+rVV10 is about 270 along a and 440 along c, against a measured 90 and 167 at room temperature, and 115 and 251 at 4 K (Samara and Peercy). So it probably turns polar too readily with strain or dopants. In PBEsol even the stress-free crystal distorts, by its vibration at (½, ½, ¼), which the real one doesn't."], "members": [{"member": "0%", "note": "Its own record lists a doubt.", "r²SCAN+rVV10": 2.3, "PBEsol": 1.1, "LDA": 3.0}, {"member": "25%", "note": "Its own record lists a doubt.", "r²SCAN+rVV10": 2.9, "PBEsol": 2.3, "LDA": 2.0}, {"member": "50%", "note": "Its own record lists a doubt.", "r²SCAN+rVV10": 4.9, "PBEsol": 4.3, "LDA": 3.7}, {"member": "100%", "r²SCAN+rVV10": 11.2, "PBEsol": 10.9, "LDA": 10.6}], "agreement": {"margin": 0.4, "all methods": {"on_each_member's_sign": {"agree": 4, "disagree": 0}, "on_each_pair's_order": {"agree": 5, "disagree": 1}}, "PBEsol against r²SCAN+rVV10": {"on_each_member's_sign": {"agree": 4, "disagree": 0}, "on_each_pair's_order": {"agree": 6, "disagree": 0}, "mean_difference": -0.675, "mean_absolute_difference_as_percent_of_the_mean_size": 12.7, "mean_absolute_difference_in_changes_between_members_as_percent_of_their_mean_size": 9.4}, "LDA against r²SCAN+rVV10": {"on_each_member's_sign": {"agree": 4, "disagree": 0}, "on_each_pair's_order": {"agree": 5, "disagree": 1}, "mean_difference": -0.5, "mean_absolute_difference_as_percent_of_the_mean_size": 16.0, "mean_absolute_difference_in_changes_between_members_as_percent_of_their_mean_size": 20.9}}}, {"quantity": "1000 over the mean static permittivity", "methods_and_checks": ["DFT in VASP at 0 K, in small ordered cells, from structures that the learned potential PET-MAD proposed. Each functional has its own relaxations. A ferroelectric cell's permittivity is that of one frozen domain. So a dopant or strain that makes it more polar can lower it here, and yet raise it at room temperature, by bringing the Curie point nearer. No such permittivity has a check against measurements. Of the checks against measurements that bear on such cells, r²SCAN+rVV10 passed 1 and missed 3, as the members' records say. Undoped rutile TiO₂ is much too soft here. Its permittivity in r²SCAN+rVV10 is about 270 along a and 440 along c, against a measured 90 and 167 at room temperature, and 115 and 251 at 4 K (Samara and Peercy). So it probably turns polar too readily with strain or dopants. In PBEsol even the stress-free crystal distorts, by its vibration at (½, ½, ¼), which the real one doesn't."], "members": [{"member": "0%", "note": "Its own record lists a doubt.", "r²SCAN+rVV10": 3.1, "PBEsol": 2.0, "LDA": 4.1}, {"member": "25%", "note": "Its own record lists a doubt.", "r²SCAN+rVV10": 4.2, "PBEsol": 3.9, "LDA": 3.0}, {"member": "50%", "note": "Its own record lists a doubt.", "r²SCAN+rVV10": 6.9, "PBEsol": 6.7, "LDA": 5.7}, {"member": "100%", "r²SCAN+rVV10": 16.2, "PBEsol": 16.4, "LDA": 15.8}], "agreement": {"margin": 0.4, "all methods": {"on_each_member's_sign": {"agree": 4, "disagree": 0}, "on_each_pair's_order": {"agree": 5, "disagree": 1}}, "PBEsol against r²SCAN+rVV10": {"on_each_member's_sign": {"agree": 4, "disagree": 0}, "on_each_pair's_order": {"agree": 6, "disagree": 0}, "mean_difference": -0.35, "mean_absolute_difference_as_percent_of_the_mean_size": 5.9, "mean_absolute_difference_in_changes_between_members_as_percent_of_their_mean_size": 9.5}, "LDA against r²SCAN+rVV10": {"on_each_member's_sign": {"agree": 4, "disagree": 0}, "on_each_pair's_order": {"agree": 5, "disagree": 1}, "mean_difference": -0.45, "mean_absolute_difference_as_percent_of_the_mean_size": 12.5, "mean_absolute_difference_in_changes_between_members_as_percent_of_their_mean_size": 17.6}}}, {"quantity": "the permittivity between fields of ±1 MV/cm normal to the film", "methods_and_checks": ["DFT in VASP at 0 K, in small ordered cells, from structures that the learned potential PET-MAD proposed. Each functional has its own relaxations. Of the checks against measurements that bear on such cells, r²SCAN+rVV10 passed none and missed 1, as the members' records say."], "members": [{"member": "0%", "note": "Its own record lists a doubt.", "r²SCAN+rVV10": 304.0, "PBEsol": 415.0, "LDA": 272.0}, {"member": "25%", "note": "Its own record lists a doubt.", "r²SCAN+rVV10": 390.0, "PBEsol": 498.0, "LDA": 357.0}, {"member": "50%", "note": "Its own record lists a doubt.", "r²SCAN+rVV10": 222.0, "PBEsol": 274.0, "LDA": 453.0}, {"member": "100%", "r²SCAN+rVV10": 88.6, "PBEsol": 92.0, "LDA": 95.3}], "agreement": {"margin": 10.7, "all methods": {"on_each_member's_sign": {"agree": 4, "disagree": 0}, "on_each_pair's_order": {"agree": 4, "disagree": 2}}, "PBEsol against r²SCAN+rVV10": {"on_each_member's_sign": {"agree": 4, "disagree": 0}, "on_each_pair's_order": {"agree": 6, "disagree": 0}, "mean_difference": 68.6, "mean_absolute_difference_as_percent_of_the_mean_size": 27.3, "mean_absolute_difference_in_changes_between_members_as_percent_of_their_mean_size": 38.4}, "LDA against r²SCAN+rVV10": {"on_each_member's_sign": {"agree": 4, "disagree": 0}, "on_each_pair's_order": {"agree": 4, "disagree": 2}, "mean_difference": 43.2, "mean_absolute_difference_as_percent_of_the_mean_size": 30.1, "mean_absolute_difference_in_changes_between_members_as_percent_of_their_mean_size": 84.2}}}, {"quantity": "the gap, in eV", "methods_and_checks": ["DFT in VASP at 0 K, in small ordered cells, from structures that the learned potential PET-MAD proposed. Each functional has its own relaxations, but for the hybrids and any G₀W₀, which are on the r²SCAN+rVV10 structures. Of the checks against measurements that bear on such cells, HSE06 passed 1 and missed none, as the members' records say."], "members": [{"member": "0%", "note": "Its own record lists a doubt.", "r²SCAN+rVV10": 2.21, "PBEsol": 1.87, "LDA": 1.84, "HSE06": 3.4, "dielectric-dependent hybrid": 3.0}, {"member": "25%", "note": "Its own record lists a doubt.", "r²SCAN+rVV10": 2.26, "PBEsol": 1.93, "LDA": 1.87, "HSE06": 3.44, "dielectric-dependent hybrid": 3.09}, {"member": "50%", "note": "Its own record lists a doubt.", "r²SCAN+rVV10": 2.36, "PBEsol": 2.03, "LDA": 1.96, "HSE06": 3.53, "dielectric-dependent hybrid": 3.24}, {"member": "100%", "r²SCAN+rVV10": 2.67, "PBEsol": 2.33, "LDA": 2.25, "HSE06": 3.84, "dielectric-dependent hybrid": 3.68}], "agreement": {"margin": 0.02, "all methods": {"on_each_member's_sign": {"agree": 4, "disagree": 0}, "on_each_pair's_order": {"agree": 6, "disagree": 0}}, "PBEsol against r²SCAN+rVV10": {"on_each_member's_sign": {"agree": 4, "disagree": 0}, "on_each_pair's_order": {"agree": 6, "disagree": 0}, "mean_difference": -0.335, "mean_absolute_difference_as_percent_of_the_mean_size": 14.1, "mean_absolute_difference_in_changes_between_members_as_percent_of_their_mean_size": 2.7}, "LDA against r²SCAN+rVV10": {"on_each_member's_sign": {"agree": 4, "disagree": 0}, "on_each_pair's_order": {"agree": 6, "disagree": 0}, "mean_difference": -0.395, "mean_absolute_difference_as_percent_of_the_mean_size": 16.6, "mean_absolute_difference_in_changes_between_members_as_percent_of_their_mean_size": 10.8}, "HSE06 against r²SCAN+rVV10": {"on_each_member's_sign": {"agree": 4, "disagree": 0}, "on_each_pair's_order": {"agree": 6, "disagree": 0}, "mean_difference": 1.18, "mean_absolute_difference_as_percent_of_the_mean_size": 49.6, "mean_absolute_difference_in_changes_between_members_as_percent_of_their_mean_size": 4.7}, "dielectric-dependent hybrid against r²SCAN+rVV10": {"on_each_member's_sign": {"agree": 4, "disagree": 0}, "on_each_pair's_order": {"agree": 6, "disagree": 0}, "mean_difference": 0.878, "mean_absolute_difference_as_percent_of_the_mean_size": 36.9, "mean_absolute_difference_in_changes_between_members_as_percent_of_their_mean_size": 48.0}}}]}